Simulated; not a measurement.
{"formula": "Er3NiGaS7", "space_group": "P6_3", "property": "altermagnetism and spin splitting", "method": {"name": "r²SCAN", "program": "our DFT code", "known_error": "Its classing of a given order agreed with a second analysis for all 137 antiferromagnets in our tests, and r²SCAN overstated the largest splitting by 40% in the one metal that we set against photoemission (Yang et al., arXiv:2405.12575)."}, "notes": ["These values belong to the calculated collinear order, which may well not be the real one, and another order would have others.", "A mean splitting is over a k-mesh with points where symmetry allows no splitting, which in our tests made it typically 5% too low, and can hide most of a small one.", "The class leaves out the moments of the 4f electrons that are held in the core, and so holds only while those have no order of their own.", "The remaining notes are on the crystal's structure and ground state.", "Er is calculated as trivalent, with its 4f electrons held in the core, so their moment and levels are left out. Its PAW file is pslibrary's, regenerated with an added f projector that was set by agreement with VASP.", "r²SCAN can choose the wrong magnetic order, or give one to a crystal that really has none."], "caution": "Some of these results are doubtful; see the notes after them.", "values": {"is_altermagnet_without_4f_moments": true, "largest_spin_moment_within_a_sphere_without_4f_moments_μB": 1.36, "wave_type": "g", "mean_splitting_in_the_top_1_eV_of_filled_states_eV": 0.026, "mean_splitting_in_the_bottom_1_eV_of_empty_states_eV": 0.013, "largest_splitting_in_those_filled_states_eV": 0.108, "is_clearly_below_other_sorts_of_order": false, "best_other_order_less_best_altermagnet_meV_per_magnetic_atom": -0.1}, "structure": {"cell": {"a": 9.484, "c": 6.123}, "sites": [["Er", "6c", 0.1559, 0.3766, 0], ["Ni", "2a", 0, 0, 0.3358], ["Ga", "2b", "1/3", "2/3", 0.4273], ["S", "2b", "1/3", "2/3", 0.7933], ["S", "6c", 0.087, 0.567, 0.2671], ["S", "6c", 0.1027, 0.2336, 0.5962]], "relaxed_in": "r²SCAN", "starting_structure": "a calculated one from the Materials Project"}, "ground_state": {"method": "r²SCAN", "program": "our DFT code", "energy_above_hull_meV_per_atom": 14, "magnetic_order_without_4f_moments": "antiferromagnetic"}, "notes_on_the_results": {"notes": ["In the calculated order, spins are opposed in all of the Ni–Ni pairs at 3.06 Å. The real crystal's pattern can be another.", "It is an altermagnet, of g-wave type. No translation or inversion takes one spin's atoms to the other's, but a sixfold screw rotation does. So the two spins' bands are split, with a sign that changes across four surfaces through Γ. Of the orders that were searched, the best that isn't an altermagnet lies within 0.5 meV per Ni of it, which is too close to rank. That compares the best order of each sort on the structure and k-points of the search's rougher runs, and so leaves out what each gains by relaxing. The two oppose about the same shares of the near pairs of spins, so a list of orders by those shares may show them as one. An order that alternates from cell to cell is no altermagnet. For each of the 3 distinct ways to double the cell, the one that is most like this order was also run, with no atom moved from this order's own relaxed structure. The lowest of those, which alternates across the (100) planes, lies within 0.5 meV per Ni of it, which is too close to rank. The energy that is given for the best other order counts the lowest of the doubled cells too.", "The splittings leave out spin–orbit coupling, and are between each band and the same band of the other spin at its k-point. The largest splitting found in the top 1 eV of the filled states is 0.11 eV, between −0.12 and −0.01 eV from the valence top, at a point near k = (0.24, 0.04, 0.23). Bands are paired in order of energy, which understates a splitting where they cross. Here k is in the reciprocal axes of the conventional cell.", "The remaining notes are on the crystal's structure and ground state.", "Without a U, the gap in r²SCAN of a compound with moments on an open d shell can be several times too narrow."]}, "run_times": {"this_property": ["Our DFT code, r²SCAN single point, 3 runs (48 atoms, 48 k-points, spin-polarised): 41 s to 2.0 min each on 16 vCPUs (AMD EPYC), summing to 3.8 min."]}}